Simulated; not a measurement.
{"formula": "BeSnSb2", "space_group": "I-42d", "property": "Mössbauer parameters", "of": {"nucleus": "119Sn"}, "method": {"name": "r²SCAN+rVV10", "program": "dft", "known_error": "In our tests its isomer shifts missed 27 measured ones by 0.12 mm/s on average, and its splittings were typically a quarter off, and too large for tin(II)."}, "notes": ["The parameters are for atoms at rest. The splitting has the sign of eQVzz, for the excited nucleus's tabulated quadrupole moment Q of −132 mb (Stone, IAEA, INDC(NDS)-0833, 2021).", "The isomer shift is against CaSnO₃ or SnO₂, from the density at the nucleus by a straight line that is fitted to measured shifts. How well it ranks similar crystals hasn't been tested.", "Spin–orbit coupling is left out, which can move the gradients at and beside Sn and Sb. In our tests it moved some heavy elements' by next to nothing, and Bi's in Bi₂Se₃ by over half.", "The remaining notes are on the crystal's structure and ground state.", "With spin–orbit coupling a gap in r²SCAN+rVV10 is usually too narrow, so it needn't be nearer the real one than the gap without."], "caution": "The crystal's structure or ground state is in some doubt; see the notes after the results.", "values": {"sites": {"Sn": {"isomer_shift_mm_per_s": 1.94, "quadrupole_splitting_mm_per_s": -0.07, "Vzz_1e21_V_per_m2": 0.9, "asymmetry": 0, "Vzz_axis": "along c"}}}, "structure": {"cell": {"a": 6.052, "c": 12.144}, "sites": [["Be", "4a", 0, 0, 0], ["Sn", "4b", 0, 0, 0.5], ["Sb", "8d", 0.1979, 0.25, 0.125]], "relaxed_in": "r²SCAN+rVV10", "starting_structure": "a calculated one, made by putting other elements into a structure from the Materials Project or the Crystallography Open Database and relaxing it with the learned potential PET-OMat"}, "ground_state": {"method": "r²SCAN+rVV10", "program": "dft", "energy_above_hull_meV_per_atom": 0, "magnetic_order": "none"}, "notes_on_the_results": {"notes": ["By Löwdin's projections, Sn's valence shell holds 1.40 s and 2.46 p electrons, of which the p orbital along the axis of Vzz holds 0.82 electrons, and the two across it 0.82 each on average. These counts move charge from anions to cations, so they compare only between sites with like neighbours, and to about 0.03 electron. So small an imbalance says little about the gradient. In a few test crystals an s electron was worth about +3.6 mm/s of shift, and a p electron −0.4.", "The remaining notes are on the crystal's structure and ground state.", "In r²SCAN+rVV10, a gap as narrow as this crystal's is often half the real one, or less."]}, "run_times": {"this_property": ["r²SCAN+rVV10 single point with electric field gradients (8 atoms, 200 k-points): 21 s on 4 vCPUs (AMD EPYC).", "r²SCAN+rVV10 single point (8 atoms, 200 k-points): 26 s on 4 vCPUs (AMD EPYC).", "Together these used 3.1 vCPU-minutes."]}}